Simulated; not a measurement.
{"formula": "CsBaSiO3(OH)", "space_group": "P2_1", "property": "orbital make-up of the electronic states", "method": {"name": "r²SCAN, with Löwdin's projections of the states", "program": "our DFT code", "known_error": "In our tests on 61 crystals, our DFT code and VASP agreed within 0.05 eV on a centre and 1 point on a share nine times in ten, but another choice of orbitals often changes a share by 10 to 60% of itself, and typically moves a centre by 0.1 eV, or by 0.3 for an early metal's d and 0.7 for a metal's p."}, "notes": ["Our DFT code projects the states on free atoms' orbitals, made orthogonal by Löwdin's method, and our own script averages over energy, so counts and shares are approximate.", "A shell's centre is the mean energy of the middle 80% of its filled states, over all its element's atoms, and its marks are the means around their 10% and 90% points. Its count includes its share of the bonds, so a formally empty shell has one too.", "What a shell has below the lowest energy that is counted, as in the 2s bands of N, O and F, is left out, so its count can be short.", "Energies are from the valence-band top, and states are counted down to −12 eV, or −17 for Cs 5p and Ba 5p. A shell may have gaps between its marks, so its centre is a mean and needn't be a level. Weight in a distant band can pull a mark far out, and the centre too.", "The shares of the highest filled and the lowest empty state are means over any states that are degenerate with them. Those within 0.3 eV can differ, since a flatter band nearby can outweigh that state.", "The empty d shell of Ba is projected on for the shares, and not for the counts.", "The empty d shell of Cs isn't projected on, so the other atoms' shares take in part of that weight.", "The d shell of Ba is wide enough to take in part of the neighbours' states, so its weight in the filled states can be too high.", "These states are calculated without spin–orbit coupling, which would split Ba 5p and Cs 5p.", "The remaining notes are on the crystal's structure and ground state.", "The gap in r²SCAN is typically 20 to 30% too narrow, by our tests."], "caution": "Some of these results are doubtful; see the notes after them.", "structure": {"cell": {"a": 5.817, "b": 8.637, "c": 6.394, "beta": 116.59}, "sites": [["Cs", "2a", 0.1465, 0, 0.3804], ["Ba", "2a", 0.4846, 0.2539, 0.915], ["H", "2a", 0.0011, 0.6608, 0.0955], ["Si", "2a", 0.1695, 0.4238, 0.2413], ["O", "2a", 0.0204, 0.0823, 0.7979], ["O", "2a", 0.0212, 0.7891, 0.9248], ["O", "2a", 0.2966, 0.3778, 0.5155], ["O", "2a", 0.3788, 0.4717, 0.1488]], "relaxed_in": "r²SCAN", "starting_structure": "a calculated one from the Alexandria database"}, "values": {"filled_shells": {"Cs 5p": {"electrons_per_atom": 5.9, "centre_eV": -6.69, "lower_mark_eV": -7.0, "upper_mark_eV": -5.9}, "Ba 5p": {"electrons_per_atom": 5.9, "centre_eV": -10.67, "lower_mark_eV": -10.8, "upper_mark_eV": -9.5}, "H 1s": {"electrons_per_atom": 0.4, "centre_eV": -6.62, "lower_mark_eV": -7.4, "upper_mark_eV": -4.0}, "Si 3p": {"electrons_per_atom": 0.9, "centre_eV": -3.35, "lower_mark_eV": -6.8, "upper_mark_eV": -1.4}, "O 2p": {"electrons_per_atom": 5.3, "centre_eV": -1.88, "lower_mark_eV": -5.4, "upper_mark_eV": -0.2}}, "shares_within_0.3_eV_of_the_valence_band_top_percent": {"O 2p": 95, "Ba 5d": 2, "the rest": 3}, "shares_within_0.3_eV_of_the_conduction_band_bottom_percent": {"Ba 5d": 11, "O 2p": 2, "Si 3p": 1, "the rest": 86}, "shares_of_the_highest_filled_state_percent": {"O 2p": 95, "Ba 5d": 1, "the rest": 4}, "shares_of_the_lowest_empty_state_percent": {"Ba 5d": 10, "O 2p": 1, "the rest": 89}}, "ground_state": {"method": "r²SCAN", "program": "our DFT code", "energy_above_hull_meV_per_atom": 50, "magnetic_order": "none"}, "notes_on_the_results": {"notes": ["The highest energy at which Cs 5p holds most of the states is −6.35 eV, with no empty range between that and the next filled states. The highest energy at which Ba 5p holds most of the states is −10.40 eV, and the next band begins 2.85 eV above that.", "The rest of the states lies in shells that aren't named, such as most elements' outer s, or in no orbital, as between the atoms. At the conduction-band bottom it is so large that the named shells are a poor description. Most metals' empty p shells aren't projected on, so their neighbours' counts and shares take in part of that weight."]}, "run_times": {"this_property": ["Our DFT code, r²SCAN single point with density of states, 2 runs (16 atoms, 75 k-points, 770-point k-mesh for the density of states): 70 s to 1.8 min each on 16 vCPUs (Intel Xeon).", "Of these, the runs added for the analysis of the shells (methods run: r²SCAN) used 29 vCPU-minutes.", "Of these, the runs added for the analysis of the band edges (methods run: r²SCAN) used 19 vCPU-minutes.", "A calculation may also rest on runs that weren't added for it."]}}